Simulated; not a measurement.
{"formula": "Ba5Ta4O15", "space_group": "P-3m1", "property": "an insulator's gap by self-consistent GW, the same whatever the starting functional", "method": {"name": "QSGW, starting from the crystal as relaxed in r²SCAN", "program": "VASP 6.6.1; our DFT code", "as_run": ["QSGW, by VASP on top of our DFT code's G₀W₀, on the structure that r²SCAN relaxed in our DFT code, without spin–orbit coupling or phonons. Starting from HSE06, the levels and orbitals are iterated in both G and the screening."], "by_quantity": ["band gap, least direct gap: QSGW"], "in_general": "Quasiparticle self-consistent GW iterates the levels and orbitals until they reproduce themselves, so it doesn't depend on the starting functional. Its screening lacks the attraction between electrons and holes and is too weak, so its gaps were 0.55 eV wider than measured ones on average over 154 crystals (Großmann and colleagues, 2025). Spin–orbit coupling and phonons, which both narrow gaps, are left out. Our DFT code calculates the first step and VASP the further cycles. Our own scripts extrapolate the first step in plane waves and k-points, add the cycles' change, corrected for their coarse mesh, and interpolate onto denser bands."}, "notes": ["QSGW, by VASP on top of our DFT code's G₀W₀, on the structure that r²SCAN relaxed in our DFT code, without spin–orbit coupling or phonons. Starting from HSE06, the levels and orbitals are iterated in both G and the screening."], "values": {"band_gap_by_QSGW_in_eV": 6.13, "least_direct_gap_by_QSGW_in_eV": 6.15}, "structure": {"cell": {"a": 5.8, "c": 11.849}, "sites": [["Ba", "1a", 0, 0, 0], ["Ba", "2d", "1/3", "2/3", 0.2114], ["Ba", "2d", "1/3", "2/3", 0.5679], ["Ta", "2c", 0, 0, 0.3137], ["Ta", "2d", "1/3", "2/3", 0.8962], ["O", "3e", 0.5, 0, 0], ["O", "6i", 0.1633, 0.8367, 0.3859], ["O", "6i", 0.1689, 0.8311, 0.8093]], "relaxed_in": "r²SCAN", "starting_structure": "a measured one from the Crystallography Open Database"}, "notes_on_the_results": {"notes": ["Band gap by QSGW: 6.13 eV, indirect, from A to Γ. At their nearest, the two edges' k-points lie 0.27 Å⁻¹ apart. The least direct gap is 6.15 eV, at A. Other k-points, in another valley or along a flat band, lie so near an edge in energy that whether the gap is direct is too close to tell. Taken at face value, the conduction band is 0.03 eV higher at A than at Γ.", "Between the two edge states HSE06 gives a gap of 4.55 eV, one step of GW from it gives 5.37 and QSGW gives 6.13.", "Spin–orbit coupling narrows r²SCAN's gap by 0.11 eV, which isn't included."], "on_the_method": {"caveats": ["The numerical error is about ±0.19 eV, its largest part from the last cycles' scatter."], "uncertainty_of_the_calculation": {"band gap": "0.19 eV"}}}, "run_times": {"this_calculation": ["Our DFT code, G₀W₀@HSE06 quasiparticle energies with their ground state (24 atoms, 9 k-points, 880 bands, 100 eV screening cutoff): 71 min on 4 vCPUs (AMD EPYC).", "Our DFT code, G₀W₀@HSE06 quasiparticle energies with their ground state (24 atoms, 18 k-points, 880 bands, 100 eV screening cutoff): 9.4 min on 16 vCPUs (AMD EPYC).", "Our DFT code, G₀W₀@r²SCAN quasiparticle energies with their ground state, 2 runs (24 atoms, 4 k-points): 90 s (880 bands, 100 eV screening cutoff) and 3.6 min (967 bands, 105 eV screening cutoff) on 4 vCPUs (AMD EPYC).", "Our DFT code, G₀W₀@r²SCAN quasiparticle energies with their ground state (24 atoms, 4 k-points, 1,785 bands, 165 eV screening cutoff): 5.9 min on 16 vCPUs (AMD EPYC).", "Our DFT code, G₀W₀@r²SCAN quasiparticle energies with their ground state (24 atoms, 4 k-points, 3,410 bands, 260 eV screening cutoff): 8.4 min on 60 vCPUs (AMD EPYC).", "Our DFT code, r²SCAN single point with band energies (24 atoms, 36 k-points, bands at 5 k-points): 13 s on 4 vCPUs (AMD EPYC).", "Our DFT code, r²SCAN+SOC single point with band energies (24 atoms, 36 k-points, with a search for the band edges over many further k-points): 3.6 min on 16 vCPUs (AMD EPYC)."]}}